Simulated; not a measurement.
{"formula": "Zn3BeTe4", "space_group": "P-43m", "property": "piezoelectric response", "method": {"name": "r²SCAN+rVV10, from the Berry phases and stresses of strained cells, the Born charges and the vibrations at Γ, at 0 K, with the response to a field in r²SCAN", "program": "dft", "known_error": "In our tests of r²SCAN on three crystals like wurtzite, d₃₃ was 2 to 20% from the measured one, and a soft crystal's coefficients, or those whose electrons' and atoms' parts largely cancel, can be much further off."}, "notes": ["The coefficients are the independent ones of one domain, in Voigt's notation, with x along a and y in the plane of a and b. e is for a held strain, and d for a free crystal.", "The values leave out spin–orbit coupling.", "The remaining notes are on the crystal's structure and ground state.", "The gap in r²SCAN+rVV10 is typically 20 to 30% too narrow, by our tests.", "With spin–orbit coupling a gap in r²SCAN+rVV10 is usually too narrow, so it needn't be nearer the real one than the gap without."], "caution": "Some of these results are doubtful; see the notes after them.", "structure": {"cell": {"a": 5.972}, "sites": [["Zn", "3c", 0, 0.5, 0.5], ["Be", "1a", 0, 0, 0], ["Te", "4e", 0.2393, 0.2393, 0.2393]], "relaxed_in": "r²SCAN+rVV10", "starting_structure": "a calculated one, made by putting other elements into a structure from the Materials Project or the Crystallography Open Database and relaxing it with the learned potential PET-OMat"}, "values": {"largest_longitudinal_e_C_per_m2": 0.09, "largest_longitudinal_d_pC_per_N": 1.2, "largest_shear_d_pC_per_N": 2.1, "size_of_hydrostatic_d_pC_per_N": 0.0, "largest_longitudinal_g_mV_m_per_N": 13.7, "largest_thickness_coupling_k2_percent": 0.1, "largest_shear_thickness_coupling_k2_percent": 0.2, "largest_clamped_film_e31f_C_per_m2": 0.08, "largest_harvesting_figure_GPa": 0.1, "e_C_per_m2": {"e14": -0.08}, "d_pC_per_N": {"d14": -2.1}, "elastic_constants_GPa": {"C11": 79.5, "C12": 41.8, "C44": 37.3}}, "ground_state": {"method": "r²SCAN+rVV10", "program": "dft", "energy_above_hull_meV_per_atom": 12, "magnetic_order": "none"}, "notes_on_the_results": {"notes": ["The longitudinal e is largest in size along [111], at −0.09 C/m². Of that, −0.72 comes from the electrons with the atoms held, and +0.63 from the atoms' shifts, to which the vibration at 187 cm⁻¹ (81% Zn and 19% Te, by kinetic energy) gives +0.38.", "A plate's most nearly longitudinal thickness vibration has a coupling k² of up to 0.1%, with the plate's normal along [111]. Along it, the static permittivity with the cell held is 9.8, and the stiffness against stretching is 104 GPa. A shear thickness vibration's k² is up to 0.2%, with the normal along [110]. Its motion is along (x, y, z) = (0.00, 0.00, 1.00), with an e of 0.08 C/m² in size and a stiffness at zero field of 37.3 GPa. The static permittivity along that normal is 9.8.", "In a film that its substrate holds in the plane, the transverse coefficient e₃₁,f, which is the charge on its faces for a stretch in the plane, is up to 0.08 C/m² in size, with the film's normal along [001]. With that normal, e₃₁,f is −0.08 C/m² for a stretch along (x, y, z) = (0.71, 0.71, 0.00), against +0.08 for one across that. Of the −0.08, −0.63 comes from the electrons with the atoms held, and +0.55 from the atoms' shifts, to which the vibration at 187 cm⁻¹ (81% Zn and 19% Te, by kinetic energy) gives +0.33. The harvesting figure e₃₁,f²/ε is up to 0.1 GPa, with the normal along [001], where the film's relative permittivity is 9.8.", "In size, the largest longitudinal d is 1.2 pC/N, along [111]. The largest voltage coefficient g of a plate with electrodes on its faces, which is d over the free crystal's permittivity, both along its normal, is 13.7 mV m/N, along [111]. The largest shear coefficient of any cut is 2.1 pC/N in size, with the field along [001], and the shear in the plane normal to the field. The crystal isn't polar, so an equal pressure on all sides gives no polarisation.", "No total e here reaches 0.1 C/m², and two programs' values can differ by 0.02 C/m², so e and the figures that follow from it are rough."]}, "run_times": {"this_property": ["r²SCAN+rVV10 finite-difference Γ-point phonons with their ground state (8 atoms, 5×5×5 k-mesh): 64 s on 4 vCPUs (Intel Xeon 6975P-C).", "r²SCAN DFPT permittivity and Born charges with their ground state (8 atoms, 5×5×5 k-mesh, 5×5×5 k-mesh for the density and further k-points of its own for the field's response): 41 s on 4 vCPUs (Intel Xeon 6975P-C).", "r²SCAN+rVV10 single point with Berry-phase polarisation, 3 runs (8 atoms, 5×5×5 k-mesh): 31 to 59 s each on 4 vCPUs (Intel Xeon), summing to 2.4 min.", "Together these used 17 vCPU-minutes."]}}